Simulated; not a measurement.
{"material": "amorphous SiO₂/largely crystalline HfO₂ with an oxide layer of 50% Hg and 50% Mo", "family": "dipole layers between amorphous silica and largely crystalline hafnia", "design": {"dopant": "Mo", "codopant": "Hg", "share": 50}, "added_cations_1e14_per_cm2": {"Hg": 3.63, "Mo": 3.63}, "method": "Learned potentials made this structure. NEP89 quenched the two films, and PET-MAD relaxed them, and then, with every mass set to 25 u, melted the middle of the stack at 5000 K, held it at 3200 K for 4.5 ps, cooled it to 1400 K in 9 ps and then to 100 K, and relaxed it. r²SCAN at 500 eV (PAW, Γ point, dipole correction) then relaxed it for up to 12 steps, towards 0.12 eV/Å. Atoms tagged 0 stayed where the potentials put them, and those tagged 2 moved as one body. The undoped stacks' and crystalline oxides' values were calculated beforehand in the DFT code, with the same PAW files. A threshold shift is the vacuum step of a blank, which is the same stack with a layer of HfO₂, less this stack's.", "check_against_measurements": "This method missed its check: for six elements, differences between mean shifts were 0.32 V off, where 0.25 was allowed and predicting no change gives 0.44. That supports a large change's direction, and not its size. The other quantities are unchecked. No measured shift was compared for Hg. No measured shift was compared for Mo.", "limits": "There is no silicon channel, gate metal or fixed charge, and the layer was put at the interface by hand. The potentials have no explicit long-range electrostatics. PET-MAD's energies favour large dipoles more than r²SCAN's do, so it probably exaggerates differences between layers. The slab's free faces can set its gap. The melt's height is fixed by an assumed volume for each oxide, which the added thickness mostly repeats.", "note": "This is one small glass. Its step scatters from glass to glass by 0.6 to 1.2 V, depending on the layer, so only the mean of many is a prediction. A state's shares are as the DFT code divides it among the atoms, and another division would give other shares.", "zero_of_the_shifts": "The blank only adds HfO₂ to HfO₂, which should shift nothing, yet its vacuum step lies 0.26 ± 0.05 V from that of the stack with no layer, for an unknown cause. So the zero of these shifts is unsure by about that much, and those from the blank were mostly more negative than the measured ones.", "threshold_shift_of_all_cells_V": {"mean": -0.669, "standard_error": 0.073, "cells": 98, "mean_from_the_stack_with_no_layer": -0.416}, "r2SCAN": {"vacuum_step_hafnia_less_silica_eV": -1.14, "slab_gap_eV": 2.007, "highest_filled_state_shares": {"O": 0.35, "Si": 0.01, "Hf": 0.01, "Hg": 0.62, "Mo": 0.02}, "lowest_empty_state_shares": {"O": 0.38, "Si": 0.0, "Hf": 0.02, "Hg": 0.18, "Mo": 0.41}, "threshold_shift_V": -0.448, "largest_force_left_eV_per_angstrom": 0.066, "dopants": {"Hg": {"effective_coordination_number": 3.43, "oxygen_bond_angstrom": 2.313, "share_of_its_oxygens_on_Si": 0.23, "share_of_its_oxygens_on_Hf": 0.38}, "Mo": {"effective_coordination_number": 3.96, "oxygen_bond_angstrom": 1.783, "share_of_its_oxygens_on_Si": 0.06, "share_of_its_oxygens_on_Hf": 0.53}}, "Si_O_Si_bridges": 47, "oxygens_on_one_Si": 2, "O_O_bonds": 1}, "structure_from_the_learned_potentials": {"cell_angstrom": [10.5, 10.5, 30.0], "elements": "O Si O O Si O O O O O O O Si Si O O Si Si O O Si O O O O O O Si Si O Si Si O Si Si Si O Si O O O Si Si O O O O O Si Si O O Si Si O O O O O O Si O O O O Si O O O O Si O O O O Hf O O Hf O O O O O O O Hf O O O O O O Hf O O O O Hf O O O Hf Hf O O Hf Hf O O O O O O O O Hf O Hf O Hf Hf O Hf O Hf O Hf O Hf Hf O Hf O O Hf O Hf Hf O O Hf O Hf Hg O O O O O O Mo O O O Mo Mo Hg O O O O O Hg O O Mo Hg", "tags": "111010100010011100000100100111111011000101011111000100100001010010110010122222112211112221212122112212111122211111121222122221212111212122211211111111111111111111111111", "positions_angstrom": [[1.949, 5.517, 10.046], [2.179, 8.07, 12.048], [10.463, 1.658, 10.865], [10.174, 3.996, 5.278], [6.525, 2.892, 11.508], [6.128, 1.006, 5.756], [5.881, 1.989, 10.276], [4.032, 7.667, 8.379], [0.287, 7.834, 7.594], [8.171, 8.088, 7.943], [6.215, 9.322, 12.505], [9.475, 1.37, 5.669], [5.433, 10.312, 6.65], [3.054, 4.435, 9.547], [9.76, 8.642, 9.957], [8.534, 0.132, 11.972], [9.619, 8.668, 8.343], [2.504, 10.096, 6.911], [2.319, 4.42, 5.656], [2.261, 8.677, 6.109], [0.765, 8.012, 6.049], [6.761, 6.667, 9.976], [1.303, 0.606, 6.538], [10.314, 9.224, 5.438], [8.606, 8.126, 12.357], [5.412, 8.695, 6.332], [7.575, 3.194, 5.58], [1.158, 5.59, 11.478], [7.81, 9.47, 12.84], [4.457, 5.02, 10.12], [5.683, 5.782, 10.85], [8.852, 1.332, 10.939], [10.226, 3.962, 9.78], [4.936, 7.294, 7.075], [4.934, 8.572, 11.866], [0.756, 3.075, 10.668], [6.409, 2.52, 7.882], [6.594, 1.3, 8.943], [6.242, 6.45, 7.522], [2.27, 3.022, 9.999], [8.523, 5.543, 8.502], [9.944, 8.003, 11.444], [10.264, 0.127, 6.322], [8.105, 1.002, 9.515], [0.874, 4.062, 11.979], [1.457, 2.7, 18.263], [5.14, 6.954, 11.839], [4.624, 9.219, 10.382], [9.132, 2.937, 5.986], [0.816, 5.0, 5.91], [6.099, 10.469, 8.133], [2.327, 8.123, 10.426], [6.217, 2.586, 6.257], [9.75, 4.507, 8.375], [10.275, 6.428, 11.266], [9.269, 3.171, 7.59], [0.504, 5.069, 7.508], [4.152, 6.164, 6.198], [0.719, 6.55, 5.346], [6.426, 4.512, 11.523], [3.755, 4.588, 6.429], [2.042, 6.507, 12.502], [2.544, 9.824, 8.504], [3.454, 4.271, 7.993], [0.689, 8.719, 12.268], [7.463, 6.754, 8.515], [5.829, 2.298, 12.864], [8.12, 2.639, 11.548], [3.888, 0.28, 6.509], [4.923, 3.544, 5.93], [3.392, 8.748, 9.402], [9.679, 10.195, 7.785], [1.328, 7.736, 20.837], [2.724, 2.461, 22.702], [10.498, 2.453, 22.897], [4.128, 7.702, 23.192], [2.756, 0.704, 24.653], [8.008, 0.705, 24.654], [10.398, 4.319, 19.275], [4.083, 2.644, 15.292], [10.492, 5.949, 22.901], [8.002, 4.204, 24.668], [9.084, 7.71, 21.017], [6.951, 0.967, 19.552], [1.385, 4.105, 20.644], [10.247, 0.859, 17.188], [9.375, 4.2, 23.193], [2.752, 4.201, 24.663], [0.318, 0.698, 24.712], [9.098, 5.947, 19.132], [2.716, 5.947, 22.705], [6.235, 9.208, 18.548], [7.966, 5.947, 22.707], [7.648, 9.518, 20.529], [7.975, 2.463, 22.707], [10.499, 9.448, 22.894], [10.106, 7.696, 17.127], [9.157, 0.62, 21.035], [1.466, 2.452, 24.285], [8.005, 7.7, 24.658], [3.989, 2.568, 19.068], [5.564, 7.707, 24.722], [5.097, 7.588, 19.354], [10.308, 0.52, 19.244], [9.025, 9.42, 19.055], [3.764, 5.947, 19.18], [4.128, 4.204, 23.192], [6.717, 2.455, 24.289], [5.245, 9.452, 22.901], [6.585, 7.787, 20.745], [6.657, 3.925, 20.496], [10.203, 4.201, 17.142], [3.739, 0.659, 21.084], [3.892, 4.216, 21.088], [3.298, 0.539, 17.26], [0.314, 7.701, 24.717], [3.209, 2.475, 17.161], [5.568, 0.704, 24.715], [9.38, 7.698, 23.19], [5.561, 4.204, 24.721], [7.965, 2.408, 20.648], [4.134, 0.706, 23.189], [2.753, 7.7, 24.66], [6.712, 5.953, 24.293], [5.249, 2.456, 22.9], [7.745, 5.953, 20.566], [5.242, 5.955, 22.906], [2.548, 9.501, 20.508], [2.723, 9.451, 22.704], [2.376, 5.986, 20.617], [10.355, 7.729, 19.354], [3.027, 1.261, 12.977], [1.465, 9.448, 24.285], [3.799, 9.173, 18.864], [7.975, 9.451, 22.705], [2.646, 2.371, 20.599], [0.311, 4.199, 24.719], [9.385, 0.7, 23.187], [6.715, 9.452, 24.287], [3.863, 7.733, 21.029], [2.805, 5.728, 15.632], [1.461, 5.948, 24.289], [1.066, 9.409, 19.021], [5.017, 4.332, 19.406], [1.217, 6.737, 16.355], [1.507, 2.522, 15.65], [9.353, 2.474, 19.117], [9.144, 4.232, 21.036], [1.078, 6.04, 18.969], [9.119, 2.437, 15.327], [4.677, 4.17, 17.291], [4.957, 10.133, 17.489], [6.547, 0.766, 20.968], [4.953, 7.079, 17.125], [3.514, 3.977, 12.784], [0.006, 2.537, 16.529], [4.532, 5.672, 16.189], [7.404, 1.758, 16.107], [7.972, 9.761, 14.437], [3.509, 8.746, 12.7], [5.816, 1.252, 17.179], [5.043, 9.367, 16.006], [5.589, 5.546, 14.88], [9.082, 8.76, 15.76], [1.314, 0.864, 20.538], [6.312, 5.923, 19.097], [4.052, 2.528, 13.476], [1.828, 9.601, 15.172]]}, "structure_after_r2SCAN": {"cell_angstrom": [10.5, 10.5, 30.0], "elements": "O Si O O Si O O O O O O O Si Si O O Si Si O O Si O O O O O O Si Si O Si Si O Si Si Si O Si O O O Si Si O O O O O Si Si O O Si Si O O O O O O Si O O O O Si O O O O Si O O O O Hf O O Hf O O O O O O O Hf O O O O O O Hf O O O O Hf O O O Hf Hf O O Hf Hf O O O O O O O O Hf O Hf O Hf Hf O Hf O Hf O Hf O Hf Hf O Hf O O Hf O Hf Hf O O Hf O Hf Hg O O O O O O Mo O O O Mo Mo Hg O O O O O Hg O O Mo Hg", "tags": "111010100010011100000100100111111011000101011111000100100001010010110010122222112211112221212122112212111122211111121222122221212111212122211211111111111111111111111111", "positions_angstrom": [[1.95, 5.531, 10.052], [2.172, 8.09, 12.039], [10.472, 1.669, 10.855], [10.174, 3.996, 5.278], [6.54, 2.906, 11.49], [6.128, 1.006, 5.756], [5.886, 1.993, 10.273], [4.032, 7.667, 8.379], [0.287, 7.834, 7.594], [8.171, 8.088, 7.943], [6.2, 9.356, 12.442], [9.475, 1.37, 5.669], [5.433, 10.312, 6.65], [3.059, 4.454, 9.544], [9.753, 8.641, 9.958], [8.539, 0.151, 11.942], [9.619, 8.668, 8.343], [2.504, 10.096, 6.911], [2.319, 4.42, 5.656], [2.261, 8.677, 6.109], [0.765, 8.012, 6.049], [6.768, 6.686, 9.977], [1.303, 0.606, 6.538], [10.314, 9.224, 5.438], [8.599, 8.154, 12.356], [5.412, 8.695, 6.332], [7.575, 3.194, 5.58], [1.162, 5.601, 11.483], [7.783, 9.501, 12.787], [4.464, 5.063, 10.083], [5.683, 5.802, 10.84], [8.863, 1.354, 10.916], [10.227, 3.97, 9.782], [4.936, 7.294, 7.075], [4.916, 8.587, 11.838], [0.764, 3.087, 10.665], [6.409, 2.52, 7.882], [6.594, 1.3, 8.943], [6.242, 6.45, 7.522], [2.275, 3.043, 9.994], [8.523, 5.543, 8.502], [9.938, 8.012, 11.445], [10.264, 0.127, 6.322], [8.111, 1.02, 9.499], [0.87, 4.074, 11.979], [1.204, 2.86, 17.94], [5.136, 6.972, 11.826], [4.615, 9.237, 10.36], [9.132, 2.937, 5.986], [0.816, 5.0, 5.91], [6.099, 10.469, 8.133], [2.328, 8.118, 10.421], [6.217, 2.586, 6.257], [9.75, 4.507, 8.375], [10.272, 6.435, 11.288], [9.269, 3.171, 7.59], [0.504, 5.069, 7.508], [4.152, 6.164, 6.198], [0.719, 6.55, 5.346], [6.422, 4.521, 11.5], [3.755, 4.588, 6.429], [2.038, 6.529, 12.502], [2.544, 9.824, 8.504], [3.454, 4.271, 7.993], [0.683, 8.737, 12.25], [7.463, 6.754, 8.515], [5.833, 2.301, 12.84], [8.133, 2.659, 11.535], [3.888, 0.28, 6.509], [4.923, 3.544, 5.93], [3.385, 8.748, 9.393], [9.679, 10.195, 7.785], [1.107, 7.667, 20.604], [2.492, 2.406, 22.468], [10.266, 2.398, 22.663], [3.896, 7.648, 22.959], [2.524, 0.649, 24.42], [7.776, 0.65, 24.42], [10.188, 4.245, 19.006], [3.915, 2.647, 15.077], [10.26, 5.895, 22.668], [7.77, 4.149, 24.434], [8.851, 7.669, 20.782], [6.722, 0.89, 19.326], [1.169, 4.046, 20.398], [10.127, 0.898, 16.93], [9.143, 4.145, 22.959], [2.52, 4.147, 24.429], [0.085, 0.643, 24.478], [8.878, 5.882, 18.903], [2.484, 5.892, 22.471], [5.984, 9.157, 18.258], [7.733, 5.892, 22.473], [7.434, 9.466, 20.296], [7.743, 2.408, 22.473], [10.267, 9.393, 22.66], [9.983, 7.568, 16.937], [8.948, 0.548, 20.79], [1.234, 2.397, 24.051], [7.773, 7.646, 24.424], [3.73, 2.572, 18.825], [5.332, 7.652, 24.488], [4.88, 7.555, 19.098], [10.057, 0.454, 18.96], [8.782, 9.347, 18.775], [3.548, 5.897, 18.915], [3.896, 4.149, 22.958], [6.485, 2.401, 24.056], [5.013, 9.397, 22.667], [6.356, 7.757, 20.495], [6.45, 3.857, 20.242], [9.836, 4.165, 16.855], [3.503, 0.607, 20.852], [3.684, 4.187, 20.86], [3.095, 0.621, 17.059], [0.082, 7.646, 24.483], [2.96, 2.544, 16.911], [5.336, 0.649, 24.481], [9.148, 7.644, 22.956], [5.329, 4.149, 24.487], [7.754, 2.35, 20.412], [3.902, 0.651, 22.955], [2.521, 7.646, 24.426], [6.48, 5.898, 24.059], [5.017, 2.402, 22.666], [7.534, 5.899, 20.331], [5.009, 5.9, 22.672], [2.32, 9.455, 20.258], [2.49, 9.396, 22.47], [2.168, 5.928, 20.37], [10.141, 7.658, 19.131], [2.988, 1.322, 12.669], [1.233, 9.393, 24.051], [3.554, 9.147, 18.618], [7.742, 9.396, 22.471], [2.438, 2.334, 20.386], [0.079, 4.144, 24.485], [9.153, 0.645, 22.953], [6.483, 9.398, 24.053], [3.639, 7.685, 20.778], [2.674, 5.593, 15.433], [1.229, 5.893, 24.055], [0.828, 9.343, 18.797], [4.81, 4.291, 19.183], [1.102, 6.62, 16.173], [1.342, 2.654, 15.364], [9.138, 2.404, 18.898], [8.93, 4.169, 20.802], [0.87, 5.975, 18.726], [8.998, 2.348, 14.957], [4.572, 4.113, 17.066], [4.719, 10.127, 17.238], [6.332, 0.713, 20.749], [4.847, 7.001, 16.862], [3.546, 4.016, 12.553], [-0.187, 2.568, 16.206], [4.42, 5.592, 15.941], [7.25, 1.624, 15.639], [7.888, 9.818, 14.382], [3.503, 8.766, 12.682], [5.722, 1.106, 16.811], [4.644, 9.285, 15.794], [5.466, 5.448, 14.624], [8.996, 8.763, 15.673], [1.104, 0.866, 20.178], [6.093, 5.884, 18.894], [3.997, 2.549, 13.273], [1.609, 9.507, 15.188]]}, "run_times": ["melt and quench of 2 cells with the learned potential PET-MAD, 64 runs (168 atoms): 3,523 to 6,731 s each on 4 vCPUs (AMD EPYC, Intel Xeon).", "r²SCAN relaxation, 121 runs (168 atoms): 166 to 1,417 s each on 16 vCPUs (AMD EPYC, Intel Xeon).", "HSE06 single point, 3 runs (168 atoms): 482 to 1,076 s each on 16 vCPUs (AMD EPYC, Intel Xeon)."]}